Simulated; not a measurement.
{"formula": "Y3CuGa2", "space_group": "Pnma", "property": "orbital make-up of the electronic states", "method": {"name": "r²SCAN, with Löwdin's projections of the states", "program": "our DFT code", "known_error": "In our tests on 61 crystals, our DFT code and VASP agreed within 0.05 eV on a centre and 1 point on a share nine times in ten, but another choice of orbitals often changes a share by 10 to 60% of itself, and typically moves a centre by 0.1 eV, or by 0.3 for an early metal's d and 0.7 for a metal's p."}, "notes": ["Our DFT code projects the states on free atoms' orbitals, made orthogonal by Löwdin's method, and our own script averages over energy, so counts and shares are approximate.", "A shell's centre is the mean energy of the middle 80% of its filled states, over all its element's atoms, and its marks are the means around their 10% and 90% points. Its count includes its share of the bonds, so a formally empty shell has one too.", "Energies are from the Fermi level, and states are counted down to −12 eV, or −17 for Y 4d, Ga 4s and Ga 4p. A shell may have gaps between its marks, so its centre is a mean and needn't be a level. Weight in a distant band can pull a mark far out, and the centre too.", "Densities of states are of both spins, and are converged to about 5%, except beside narrow peaks and in dips. Those at the Fermi level are averaged over about 0.1 eV, so beside a steep edge they take in its tail.", "The rest of the states lies in shells that aren't named, such as most elements' outer s, or in no orbital, as between the atoms. Most metals' empty p shells aren't projected on, so their neighbours' counts and shares take in part of that weight.", "The d shell of Y is wide enough to take in part of the neighbours' states, so its weight in the filled states and at the Fermi level can be too high."], "caution": "The crystal's structure or ground state is in some doubt; see the notes after the results.", "values": {"filled_shells": {"Y 4d": {"electrons_per_atom": 1.9, "centre_eV": -1.63, "lower_mark_eV": -5.3, "upper_mark_eV": -0.2}, "Cu 3d": {"electrons_per_atom": 9.7, "centre_eV": -3.33, "lower_mark_eV": -3.6, "upper_mark_eV": -2.8}, "Ga 4s": {"electrons_per_atom": 1.2, "centre_eV": -6.16, "lower_mark_eV": -7.3, "upper_mark_eV": -3.0}, "Ga 4p": {"electrons_per_atom": 2.7, "centre_eV": -1.54, "lower_mark_eV": -3.8, "upper_mark_eV": -0.3}}, "states_at_the_fermi_level_per_eV_per_atom": 0.67, "mean_states_per_eV_per_atom_in_ranges_from_the_fermi_level": {"−1.5 to 0 eV": 0.81, "−0.3 to 0 eV": 0.89, "0 to 0.3 eV": 0.52, "0 to 1.5 eV": 0.67}, "shares_at_the_fermi_level_percent": {"Y 4d": 58, "Ga 4p": 32, "Cu 3d": 4, "Ga 4s": 1, "the rest": 6}, "states_at_the_fermi_level_per_eV_per_atom_of_its_element": {"Y 4d": 0.77, "Cu 3d": 0.14, "Ga 4s": 0.013, "Ga 4p": 0.64}}, "structure": {"cell": {"a": 11.717, "b": 4.223, "c": 11.319}, "sites": [["Y", "4c", 0.0539, 0.25, 0.1302], ["Y", "4c", 0.2181, 0.25, 0.803], ["Y", "4c", 0.3755, 0.25, 0.063], ["Cu", "4c", 0.1247, 0.25, 0.3809], ["Ga", "4c", 0.3095, 0.25, 0.5015], ["Ga", "4c", 0.4816, 0.25, 0.8179]], "relaxed_in": "r²SCAN", "starting_structure": "a calculated one from the Alexandria database"}, "ground_state": {"method": "r²SCAN", "program": "our DFT code", "energy_above_hull_meV_per_atom": 25, "magnetic_order": "ferromagnetic", "kind_of_order_is_decided_in_this_method": false}, "notes_on_the_results": {"notes": ["Within 1.5 eV of the Fermi level the density of states, per eV and atom and averaged over about 0.1 eV, is highest (1.11) at −0.70 eV. It stays above half of that from −1.23 to +0.08 eV. Within 1.5 eV of the Fermi level it is lowest (0.49) at −1.45 eV.", "The remaining notes are on the crystal's structure and ground state.", "The magnetic order is undecided, since a rougher run with opposed spins, which are slight within the atomic spheres, ended near or below parallel spins and wasn't followed up. DFT often gives a metal weak moments that the real one lacks, so this one's may not be real."]}, "run_times": {"this_property": ["Our DFT code, r²SCAN single point with density of states (24 atoms, 108 k-points, 576-point k-mesh for the density of states, spin-polarised): 9.2 min on 16 vCPUs (Intel Xeon)."]}}